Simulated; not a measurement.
{"subject": "Diffusion of Cl as an interstitial along the (10-12) twin boundary of TaN (WC type)", "series": ["Interstitials diffusing along the (10-12) twin boundary of TaN (WC type), in which the moving element changes", "Diffusion of Cl as an interstitial along grain boundaries of TaN (WC type), in which the boundary changes"], "method": "Plane-wave PAW r²SCAN, at a cutoff of 510 eV, with no spin–orbit coupling, zero-point energy, tunnelling or entropy. The periodic cell has 176 sites and one defect, 8.3 Å from its images. Its size is fixed, as are the atoms at its second boundary, 14.3 Å away. The perfect crystal's cell has 128 sites, and meshes that are about as dense. The perfect crystal's lowest form was also relaxed in r²SCAN in a cell of 432 sites. That changes its lowest energy by -0.23 eV in r²SCAN, and the segregation energies count from there. PBEsol and RPBE take r²SCAN's change. The perfect crystal's barriers are still the smaller cell's. A learned potential proposed the defect's forms and the hops between them, some of several atoms at once, within about 4.5 Å of the boundary. An optimiser of ours then relaxed on r²SCAN's forces the forms that might be lowest, and the forms and saddles of the lowest routes, aiming at 0.03 eV/Å, on 5 k-points and with a Gaussian smearing of 0.25 eV. Those runs had no spin. For some lesser hop it found only a path that stays under the route's top, and no saddle. Hops in which atoms pass from site to site in a ring round the cell were left out. Each relaxed hop was traced from end to end, in steps that move no atom by more than about 1 Å, so a short one may have no points but its ends and its top. No frequencies were calculated. Each energy is a single point on 29 k-points, with a search for lower electronic states, extrapolated from a smearing of 0.15 eV. There the program solves a few k-points and interpolates to the rest, and the search's trials take a coarser mesh. The other methods are such single points on r²SCAN's deciding structures, on 29 k-points, scaled to their own volume of TaN: PBEsol (480 eV, lengths × 0.9954) and RPBE (480 eV, lengths × 1.0098). Lengths, charges and moments are r²SCAN's. A route is a chain of hops that carries Cl on without end, at least partly along the named direction, and its migration barrier is its highest point over that defect's lowest form. Each migration barrier counts from the lowest state in its own cell, so where the boundary binds the mover it can have a higher one than the crystal and still carry more.", "known_errors": "In random cases without a gap, a second search, twice as hard and on another potential, changed the easiest direction's value by 0.03 eV on average (2% of the mean value), and by over 0.1 eV in 4 of 32, and the other direction's by 0.02 eV on average (1% of the mean value), and by over 0.1 eV in 3 of 32. In tests, mostly of metals' grain boundaries, a new search in a cell of about twice the area changed the easiest direction's value by 0.15 eV on average (8% of the mean value), and by over 0.1 eV in 7 of 12, and the other direction's by 0.13 eV on average (6% of the mean value), and by over 0.1 eV in 3 of 11. One ordered boundary or interface at 0 K isn't a real one, which is more disordered and has many routes. ", "lab_check": "Too few measurements could be compared to pass or fail our migration barriers in conducting compounds. The mean error of r²SCAN was 1.56 eV for 3 loosely measured activation energies of guests in films of TiN (205% of their size, with all of ours too high). Such measurements disagree widely, and a film may have open gaps between its grains.", "clean_boundary": {"method": "r²SCAN", "crystal": "WC type", "disorientation_deg": 82.25, "energy_J_m2": 1.331, "excess_volume_A": 0.49, "work_of_separation_J_m2": 5.27, "roomiest_hole_radius_A": 2.19, "roomiest_hole_radius_in_the_bulk_A": 1.84, "repeat_in_coincidence_cells": 1, "found_by": "A search of 13,492 trials on interatomic potentials, ranked by the learned PET-MAD, varied the grains' slide, the boundary's number of atoms and its repeat, at the crystal's composition. r²SCAN relaxed the lowest candidates, and this is the lowest of those that ended soundly, or the simplest that ties with it."}, "doubts": ["Some of these results are doubtful; see the notes after them."], "in_the_perfect_crystal": [{"defect": "Cl as an interstitial", "searched": {"PET-MAD": {"starts": 33, "forms": 4, "paths": 161}, "r²SCAN": {"forms": 2, "paths": 2, "further_tops_looked_at": 1}}, "forms": [{"form": "A", "Cl": {"neighbours_A": {"Ta": [2.24, 2.33, 2.34, 2.34, 2.49, 2.49], "N": [2.3]}, "next_atom_beyond_those_A": 2.83, "Voronoi_volume_A3": 11.8, "Bader_charge_e": -0.95}, "antisites": ["Cl on N"], "atoms_between_sites": ["N"], "host_atoms_well_off_their_sites": 1, "over_the_lowest_form_eV": {"r²SCAN": 0.0}}, {"form": "B", "Cl": {"neighbours_A": {"Ta": [2.14, 2.14, 2.14], "N": [2.18, 2.18, 2.18]}, "next_atom_beyond_those_A": 2.76, "Voronoi_volume_A3": 9.7, "Bader_charge_e": -0.73}, "over_the_lowest_form_eV": {"r²SCAN": 2.86}}], "main_hops": [{"hop": 1, "between_forms": ["B", "B"], "atoms_that_move_A": [["Cl", 1.43]], "Cl_at_the_top": {"neighbours_A": {"Ta": [2.09, 2.09, 2.09], "N": [2.41, 2.41, 2.41, 2.41, 2.41, 2.41]}, "next_atom_beyond_those_A": 3.35, "Voronoi_volume_A3": 9.6, "Bader_charge_e": -0.59}, "top_over_its_two_ends_eV": {"r²SCAN": [0.25, 0.25]}, "top_over_the_lowest_form_eV": {"r²SCAN": 3.11}}, {"hop": 2, "between_forms": ["B", "B"], "atoms_that_move_A": [["Cl", 1.45]], "Cl_at_the_top": {"neighbours_A": {"N": [2.1, 2.11, 2.12], "Ta": [2.3, 2.3, 2.32, 2.32, 2.33, 2.33]}, "next_atom_beyond_those_A": 3.28, "Voronoi_volume_A3": 9.1, "Bader_charge_e": -1.01}, "top_over_its_two_ends_eV": {"r²SCAN": [1.32, 1.32]}, "top_over_the_lowest_form_eV": {"r²SCAN": 4.17}}], "lowest_route_in_any_direction": {"hops_in_a_repeat": 2, "repeat_A": 2.88, "highest_hop": 2, "migration_barrier_eV": {"r²SCAN": 4.17, "PBEsol": 3.6, "RPBE": 3.66}}}], "at_the_boundary": [{"defect": "Cl as an interstitial", "searched": {"PET-MAD": {"starts": 120, "forms": 66, "paths": 580}, "r²SCAN": {"forms": 17, "paths": 22, "further_tops_looked_at": 15}}, "forms": [{"form": "A", "Cl": {"height_A": 0.41, "neighbours_A": {"Ta": [2.33, 2.42, 2.43, 2.51, 2.54], "N": [2.58, 2.76, 2.82, 2.86, 2.91, 2.98, 3.01]}, "next_atom_beyond_those_A": 3.43, "Voronoi_volume_A3": 13.5, "Bader_charge_e": -0.86}, "antisites": ["Cl on N"], "atoms_between_sites": ["N"], "host_atoms_well_off_their_sites": 1, "over_the_lowest_form_eV": {"r²SCAN": 0.0}}, {"form": "B", "Cl": {"height_A": 2.56, "neighbours_A": {"Ta": [2.37, 2.4, 2.42, 2.42, 2.43, 3.05], "N": [2.79, 2.81, 2.93, 2.93, 2.93, 2.97, 3.03, 3.06, 3.06]}, "next_atom_beyond_those_A": 3.65, "Voronoi_volume_A3": 13.4, "Bader_charge_e": -0.86}, "antisites": ["Cl on N"], "atoms_between_sites": ["N"], "host_atoms_well_off_their_sites": 1, "over_the_lowest_form_eV": {"r²SCAN": 0.06}}, {"form": "C", "Cl": {"height_A": 0.44, "neighbours_A": {"Ta": [2.35, 2.48, 2.48, 2.5, 2.5], "N": [2.54, 2.78, 2.78, 2.86, 2.86, 2.88, 2.95, 2.95]}, "next_atom_beyond_those_A": 3.51, "Voronoi_volume_A3": 13.3, "Bader_charge_e": -0.79}, "antisites": ["Cl on N"], "atoms_between_sites": ["N"], "host_atoms_well_off_their_sites": 1, "over_the_lowest_form_eV": {"r²SCAN": 0.13}}, {"form": "D", "Cl": {"height_A": 0.33, "neighbours_A": {"Ta": [2.22, 2.37, 2.37, 2.38], "N": [2.45, 2.45, 2.72, 2.72]}, "next_atom_beyond_those_A": 3.07, "Voronoi_volume_A3": 13.8, "Bader_charge_e": -0.84}, "over_the_lowest_form_eV": {"r²SCAN": 1.25}}, {"form": "E", "Cl": {"height_A": 0.12, "neighbours_A": {"Ta": [2.23, 2.41, 2.45, 2.53, 2.81], "N": [2.35, 2.68, 2.78]}, "next_atom_beyond_those_A": 2.95, "Voronoi_volume_A3": 13.9, "Bader_charge_e": -0.95}, "over_the_lowest_form_eV": {"r²SCAN": 1.81}}, {"form": "F", "Cl": {"height_A": 0.37, "neighbours_A": {"Ta": [2.22, 2.32, 2.38, 2.39], "N": [2.51, 2.52, 2.72, 2.72]}, "next_atom_beyond_those_A": 3.19, "Voronoi_volume_A3": 14.0, "Bader_charge_e": -0.86}, "atoms_between_sites": ["Cl", "N"], "host_atoms_well_off_their_sites": 1, "over_the_lowest_form_eV": {"r²SCAN": 3.07}}, {"form": "G", "Cl": {"height_A": 0.3, "neighbours_A": {"Ta": [2.31, 2.36, 2.37]}, "next_atom_beyond_those_A": 2.62, "Voronoi_volume_A3": 14.9, "Bader_charge_e": -0.9}, "atoms_between_sites": ["Cl", "N", "Ta"], "host_atoms_well_off_their_sites": 2, "over_the_lowest_form_eV": {"r²SCAN": 3.16}}, {"form": "H", "Cl": {"height_A": 0.28, "neighbours_A": {"Ta": [2.27, 2.38, 2.38, 2.45, 2.6], "N": [2.41, 2.78, 2.9]}, "next_atom_beyond_those_A": 2.92, "Voronoi_volume_A3": 13.6, "Bader_charge_e": -1.04}, "atoms_between_sites": ["Cl", "N", "Ta"], "host_atoms_well_off_their_sites": 2, "over_the_lowest_form_eV": {"r²SCAN": 3.17}}, {"form": "I", "Cl": {"height_A": 0.37, "neighbours_A": {"Ta": [2.28, 2.34, 2.37, 2.47], "N": [2.49, 2.66, 2.78, 2.82]}, "next_atom_beyond_those_A": 3.01, "Voronoi_volume_A3": 14.3, "Bader_charge_e": -0.86}, "atoms_between_sites": ["Cl", "N", "Ta"], "host_atoms_well_off_their_sites": 2, "over_the_lowest_form_eV": {"r²SCAN": 3.37}}, {"form": "J", "Cl": {"height_A": 0.19, "neighbours_A": {"Ta": [2.21, 2.34, 2.43, 2.64], "N": [2.38, 2.68, 2.78]}, "next_atom_beyond_those_A": 2.9, "Voronoi_volume_A3": 14.0, "Bader_charge_e": -0.88}, "atoms_between_sites": ["Cl", "N"], "host_atoms_well_off_their_sites": 1, "over_the_lowest_form_eV": {"r²SCAN": 3.46}}], "main_hops": [{"hop": 1, "between_forms": ["D", "E"], "atoms_that_move_A": [["Cl", 0.85]], "Cl_at_the_top": {"height_A": 0.03, "neighbours_A": {"Ta": [2.21, 2.37, 2.41], "N": [2.37]}, "next_atom_beyond_those_A": 2.67, "Voronoi_volume_A3": 14.0, "Bader_charge_e": -0.9}, "top_over_its_two_ends_eV": {"r²SCAN": [0.6, 0.04]}, "top_over_the_lowest_form_eV": {"r²SCAN": 1.85}}, {"hop": 2, "between_forms": ["E", "E"], "atoms_that_move_A": [["Cl", 1.55]], "Cl_at_the_top": {"height_A": 0.42, "neighbours_A": {"Ta": [2.29, 2.3, 2.32, 2.58, 2.6, 2.62], "N": [2.42, 2.64, 2.81, 2.93, 2.98]}, "next_atom_beyond_those_A": 3.54, "Voronoi_volume_A3": 13.3, "Bader_charge_e": -1.05}, "top_over_its_two_ends_eV": {"r²SCAN": [0.21, 0.21]}, "top_over_the_lowest_form_eV": {"r²SCAN": 2.02}}, {"hop": 3, "between_forms": ["J", "F"], "atoms_that_move_A": [["N", 1.67]], "N_at_the_top": {"height_A": 0.4, "neighbours_A": {"Ta": [1.9, 1.99]}, "next_atom_beyond_those_A": 2.35, "Voronoi_volume_A3": 12.4, "Bader_charge_e": -1.58}, "top_over_its_two_ends_eV": {"r²SCAN": [0.55, 0.93]}, "top_over_the_lowest_form_eV": {"r²SCAN": 4.01}}, {"hop": 4, "between_forms": ["G", "I"], "atoms_that_move_A": [["N", 1.71]], "N_at_the_top": {"height_A": 0.26, "neighbours_A": {"Ta": [1.94, 1.96]}, "next_atom_beyond_those_A": 2.4, "Voronoi_volume_A3": 12.5, "Bader_charge_e": -1.57}, "top_over_its_two_ends_eV": {"r²SCAN": [0.9, 0.69]}, "top_over_the_lowest_form_eV": {"r²SCAN": 4.06}}, {"hop": 5, "between_forms": ["H", "A"], "atoms_that_move_A": [["Cl", 2.7], ["Ta", 1.02]], "Cl_at_the_top": {"height_A": 0.06, "neighbours_A": {"Ta": [2.21, 2.24, 2.26]}, "next_atom_beyond_those_A": 2.7, "Voronoi_volume_A3": 16.0, "Bader_charge_e": -1.02}, "top_over_its_two_ends_eV": {"r²SCAN": [1.27, 4.44]}, "top_over_the_lowest_form_eV": {"r²SCAN": 4.44}}, {"hop": 6, "between_forms": ["H", "J"], "atoms_that_move_A": [["N", 1.67], ["Cl", 1.42], ["Ta", 0.89]], "Cl_at_the_top": {"height_A": 0.0, "neighbours_A": {"Ta": [2.21, 2.36, 2.44, 2.57, 2.71], "N": [2.38]}, "next_atom_beyond_those_A": 2.95, "Voronoi_volume_A3": 14.1, "Bader_charge_e": -1.01}, "top_over_its_two_ends_eV": {"r²SCAN": [1.37, 1.09]}, "top_over_the_lowest_form_eV": {"r²SCAN": 4.55}}], "lowest_route_along_[1-210]": {"hops_in_a_repeat": 3, "repeat_A": {"[1-210]": 2.94, "[10-1-1]": 0.0}, "highest_hop": 2, "migration_barrier_eV": {"r²SCAN": 2.02, "PBEsol": 1.81, "RPBE": 1.93}}, "lowest_route_along_[10-1-1]": {"hops_in_a_repeat": 13, "repeat_A": {"[1-210]": 2.94, "[10-1-1]": 5.85}, "highest_hop": 6, "migration_barrier_eV": {"r²SCAN": 4.55, "PBEsol": 4.39, "RPBE": 4.24}}}], "result": {"in the perfect crystal": {"migration_barrier_eV": {"r²SCAN": 4.17, "PBEsol": 3.6, "RPBE": 3.66}}, "along [1-210]": {"migration_barrier_eV": {"r²SCAN": 2.02, "PBEsol": 1.81, "RPBE": 1.93}}, "along [10-1-1]": {"migration_barrier_eV": {"r²SCAN": 4.55, "PBEsol": 4.39, "RPBE": 4.24}}, "segregation_energy_eV_negative_if_bound": {"r²SCAN": -7.1, "PBEsol": -6.95, "RPBE": -6.47}, "easiest_top_over_the_lowest_state_in_the_perfect_crystal_eV": {"r²SCAN": -5.08, "PBEsol": -5.14, "RPBE": -4.55}, "easiest_direction_less_the_perfect_crystal_eV": {"r²SCAN": -2.16, "PBEsol": -1.79, "RPBE": -1.73}, "agreement": "The methods agree on the sign. In r²SCAN, PBEsol and RPBE the migration barrier is lower along the boundary. They span 0.43 eV, or 20% of the largest.", "with_the_segregation_energy_counted": {"about": "That difference plus the segregation energy is the change in the activation energy of the flux that this defect carries, while it's dilute and in equilibrium with the perfect crystal. A strongly bound one soon fills its sites, and then gains less. Another defect may carry more.", "easiest_direction_less_the_perfect_crystal_eV": {"r²SCAN": -9.26, "PBEsol": -8.74, "RPBE": -8.21}, "agreement": "The methods agree on the sign. In r²SCAN, PBEsol and RPBE that flux has a lower activation energy along the boundary. They span 1.05 eV, or 11% of the largest."}, "log10_rates": {"about": "The common logarithm of (kT/h) exp(−E/kT), per second, with that migration barrier as E. The prefactor is assumed, and entropies and correlation are left out, so it may be off by a few powers of ten. It's for a defect that is already there.", "at_100_C": {"easiest direction": {"r²SCAN": -14.4, "PBEsol": -11.6, "RPBE": -13.2, "spread": 2.8}, "perfect crystal": {"r²SCAN": -43.4, "PBEsol": -35.7, "RPBE": -36.5, "spread": 7.7}}, "at_400_C": {"easiest direction": {"r²SCAN": -2.0, "PBEsol": -0.4, "RPBE": -1.3, "spread": 1.6}, "perfect crystal": {"r²SCAN": -18.1, "PBEsol": -13.8, "RPBE": -14.3, "spread": 4.3}}}}, "structures": {"of": "Cl as an interstitial, at the boundary, relaxed in r²SCAN", "cell_A": [[5.873, 5.8473, 0.0], [-5.873, 5.8473, 0.0], [0.0, 0.0, 28.5803]], "boundary_at_z_A": 14.29, "symbols": "N Ta N Ta N Ta N Ta N Ta N Ta N Ta N Ta N Ta N Ta N Ta N Ta N Ta N Ta N Ta N Ta N Ta N Ta N Ta N Ta N Ta N Ta N Ta N Ta N Ta N Ta N Ta N Ta N Ta N Ta N Ta N Ta N Ta N Ta N Ta N Ta N Ta N Ta N Ta N Ta N Ta N Ta N Ta N Ta N Ta N Ta N Ta N Ta N Ta N Ta N Ta N Ta N Ta N Ta N Ta N Ta N Ta N Ta N Ta N Ta N Ta N Ta N Ta N Ta N Ta N Ta N Ta N Ta N Ta N Ta N Ta N Ta N Ta N Ta N Ta N Ta N Ta N Ta N Ta N Ta N Ta N Ta N Ta N Ta N Ta N Ta N Ta N Ta Cl", "lowest_form_A": [[-2.94, 6.3, 0.2], [-1.47, 10.4, 0.21], [-2.94, 9.8, 1.61], [-2.94, 7.7, 1.79], [-1.47, 10.99, 26.83], [-1.47, 7.28, 27.57], [0.0, 0.46, 0.2], [1.47, 4.55, 0.21], [-0.0, 3.95, 1.61], [0.0, 1.85, 1.79], [1.47, 5.14, 26.83], [1.47, 1.44, 27.57], [-0.0, 6.3, 0.2], [1.47, 10.4, 0.21], [-0.0, 9.8, 1.61], [-0.0, 7.7, 1.79], [1.47, 10.99, 26.83], [1.47, 7.28, 27.57], [2.94, 6.3, 0.2], [4.4, 10.4, 0.21], [2.94, 9.8, 1.61], [2.94, 7.7, 1.79], [4.4, 10.99, 26.83], [4.4, 7.28, 27.57], [-1.47, 6.34, 2.81], [-1.47, 9.98, 3.14], [-2.94, 8.54, 3.99], [-2.94, 6.38, 4.37], [-1.47, 10.77, 5.22], [-1.47, 8.59, 5.64], [-2.94, 7.14, 6.47], [-2.94, 10.8, 6.88], [-1.46, 9.36, 7.72], [-1.47, 7.17, 8.13], [-2.93, 11.57, 8.97], [-2.93, 9.39, 9.37], [-1.47, 7.94, 10.2], [-1.46, 11.6, 10.63], [-2.93, 10.17, 11.46], [-2.93, 7.96, 11.82], [-1.47, 6.58, 12.53], [-1.46, 10.23, 13.21], [-2.95, 11.29, 14.53], [-1.47, 7.11, 14.53], [-2.93, 7.73, 15.98], [-2.9, 9.88, 16.11], [-1.47, 11.17, 17.17], [-1.49, 7.52, 17.49], [-2.95, 8.98, 18.34], [-2.93, 11.15, 18.72], [-1.47, 6.76, 19.57], [-1.47, 8.94, 19.98], [-2.94, 10.39, 20.81], [-2.94, 6.73, 21.22], [-1.47, 8.18, 22.07], [-1.47, 10.36, 22.48], [-2.94, 5.96, 23.31], [-2.94, 8.15, 23.73], [-1.47, 9.59, 24.56], [-1.47, 5.94, 24.96], [-2.94, 7.38, 25.84], [-2.94, 9.55, 26.26], [1.47, 0.49, 2.81], [1.47, 4.14, 3.14], [0.0, 2.69, 3.99], [0.0, 0.53, 4.37], [1.47, 4.92, 5.22], [1.47, 2.74, 5.64], [0.0, 1.29, 6.47], [0.0, 4.96, 6.88], [1.47, 3.51, 7.72], [1.47, 1.32, 8.13], [-0.0, 5.72, 8.97], [-0.0, 3.54, 9.39], [1.47, 2.1, 10.2], [1.46, 5.74, 10.62], [0.01, 4.31, 11.52], [-0.03, 2.13, 11.9], [1.47, 0.77, 12.58], [1.54, 4.44, 13.27], [0.02, 5.38, 14.46], [1.47, 1.8, 14.44], [-0.02, 2.0, 15.9], [-0.01, 4.05, 16.1], [1.48, 5.34, 17.15], [1.46, 1.69, 17.45], [-0.0, 3.13, 18.33], [0.0, 5.3, 18.71], [1.47, 0.91, 19.56], [1.46, 3.09, 19.97], [-0.0, 4.54, 20.81], [-0.0, 0.88, 21.22], [1.47, 2.33, 22.07], [1.47, 4.51, 22.47], [-0.0, 0.12, 23.31], [0.0, 2.31, 23.73], [1.47, 3.75, 24.56], [1.47, 0.1, 24.96], [0.0, 1.53, 25.84], [0.0, 3.7, 26.26], [1.47, 6.34, 2.81], [1.47, 9.98, 3.14], [0.0, 8.54, 3.99], [0.0, 6.38, 4.37], [1.47, 10.77, 5.22], [1.47, 8.59, 5.64], [0.0, 7.14, 6.47], [0.0, 10.8, 6.88], [1.47, 9.36, 7.73], [1.47, 7.17, 8.13], [0.0, 11.57, 8.98], [0.0, 9.39, 9.4], [1.46, 7.94, 10.22], [1.46, 11.6, 10.64], [0.01, 10.16, 11.51], [0.01, 7.96, 11.92], [1.47, 6.55, 12.52], [1.56, 10.24, 13.22], [-2.82, 8.77, 13.73], [1.44, 7.14, 14.49], [-0.01, 7.65, 15.94], [0.01, 9.7, 16.28], [1.47, 11.18, 17.17], [1.48, 7.53, 17.47], [0.0, 8.96, 18.34], [-0.0, 11.16, 18.73], [1.47, 6.76, 19.56], [1.47, 8.94, 19.98], [-0.0, 10.39, 20.82], [0.0, 6.73, 21.22], [1.47, 8.18, 22.07], [1.47, 10.36, 22.47], [0.0, 5.96, 23.31], [0.0, 8.15, 23.73], [1.47, 9.59, 24.56], [1.47, 5.94, 24.96], [0.0, 7.38, 25.84], [0.0, 9.55, 26.26], [4.4, 6.34, 2.81], [4.4, 9.98, 3.14], [2.94, 8.54, 3.99], [2.94, 6.38, 4.37], [4.4, 10.77, 5.22], [4.4, 8.59, 5.64], [2.94, 7.14, 6.47], [2.94, 10.8, 6.88], [4.4, 9.35, 7.73], [4.4, 7.17, 8.13], [2.93, 11.56, 8.97], [2.93, 9.39, 9.39], [4.4, 7.94, 10.22], [4.41, 11.59, 10.63], [2.94, 10.15, 11.51], [2.92, 7.97, 11.9], [4.39, 6.56, 12.55], [4.39, 10.25, 13.26], [3.01, 11.22, 14.5], [4.3, 7.46, 14.42], [2.91, 7.77, 15.93], [2.93, 9.87, 16.11], [4.4, 11.2, 17.16], [4.41, 7.55, 17.44], [2.94, 8.98, 18.33], [2.93, 11.14, 18.72], [4.4, 6.76, 19.56], [4.4, 8.94, 19.97], [2.94, 10.39, 20.81], [2.94, 6.73, 21.22], [4.4, 8.18, 22.06], [4.4, 10.36, 22.47], [2.94, 5.96, 23.31], [2.94, 8.15, 23.73], [4.4, 9.59, 24.56], [4.4, 5.94, 24.96], [2.94, 7.38, 25.84], [2.94, 9.55, 26.26], [0.05, 11.41, 14.7]], "top_of_the_easiest_route_A": [[-2.94, 6.3, 0.2], [-1.47, 10.4, 0.21], [-2.94, 9.8, 1.61], [-2.94, 7.7, 1.79], [-1.47, 10.99, 26.83], [-1.47, 7.28, 27.57], [0.0, 0.46, 0.2], [1.47, 4.55, 0.21], [0.0, 3.95, 1.61], [0.0, 1.85, 1.79], [1.47, 5.14, 26.83], [1.47, 1.44, 27.57], [0.0, 6.3, 0.2], [1.47, 10.4, 0.21], [0.0, 9.8, 1.61], [0.0, 7.7, 1.79], [1.47, 10.99, 26.83], [1.47, 7.28, 27.57], [2.94, 6.3, 0.2], [4.4, 10.4, 0.21], [2.94, 9.8, 1.61], [2.94, 7.7, 1.79], [4.4, 10.99, 26.83], [4.4, 7.28, 27.57], [-1.47, 6.33, 2.81], [-1.47, 9.98, 3.14], [-2.94, 8.53, 3.99], [-2.94, 6.37, 4.36], [-1.47, 10.76, 5.22], [-1.47, 8.57, 5.64], [-2.94, 7.12, 6.47], [-2.94, 10.78, 6.88], [-1.47, 9.34, 7.73], [-1.47, 7.15, 8.13], [-2.93, 11.54, 8.97], [-2.93, 9.36, 9.39], [-1.48, 7.92, 10.23], [-1.47, 11.56, 10.63], [-2.92, 10.14, 11.5], [-2.94, 7.95, 11.94], [-1.47, 6.53, 12.53], [-1.45, 10.18, 13.23], [-2.95, 11.19, 14.53], [-1.45, 7.18, 14.5], [-2.93, 7.71, 15.93], [-2.92, 9.82, 16.14], [-1.48, 11.22, 17.11], [-1.47, 7.54, 17.47], [-2.93, 9.0, 18.32], [-2.94, 11.17, 18.71], [-1.47, 6.78, 19.56], [-1.47, 8.96, 19.97], [-2.94, 10.41, 20.81], [-2.94, 6.74, 21.22], [-1.47, 8.19, 22.06], [-1.47, 10.37, 22.47], [-2.94, 5.98, 23.31], [-2.94, 8.16, 23.73], [-1.47, 9.6, 24.56], [-1.47, 5.95, 24.96], [-2.94, 7.38, 25.84], [-2.94, 9.56, 26.26], [1.47, 0.48, 2.81], [1.47, 4.13, 3.14], [0.0, 2.68, 3.99], [0.0, 0.52, 4.37], [1.47, 4.91, 5.22], [1.47, 2.73, 5.64], [0.0, 1.27, 6.47], [0.0, 4.94, 6.88], [1.47, 3.49, 7.72], [1.47, 1.3, 8.13], [0.0, 5.71, 8.97], [0.0, 3.53, 9.37], [1.47, 2.06, 10.2], [1.48, 5.73, 10.61], [0.0, 4.31, 11.44], [0.0, 2.05, 11.75], [1.45, 0.7, 12.57], [1.56, 4.51, 13.2], [0.0, 5.47, 14.55], [1.54, 0.94, 14.65], [-0.01, 1.8, 16.01], [-0.01, 4.04, 16.19], [1.47, 5.35, 17.16], [1.47, 1.72, 17.49], [-0.0, 3.16, 18.33], [-0.0, 5.32, 18.73], [1.46, 0.93, 19.56], [1.47, 3.11, 19.98], [-0.0, 4.56, 20.82], [-0.0, 0.89, 21.22], [1.47, 2.34, 22.06], [1.47, 4.53, 22.47], [-0.0, 0.13, 23.31], [-0.0, 2.32, 23.73], [1.47, 3.75, 24.56], [1.47, 0.1, 24.96], [-0.0, 1.54, 25.84], [0.0, 3.71, 26.26], [1.47, 6.33, 2.81], [1.47, 9.98, 3.14], [0.0, 8.53, 3.99], [0.0, 6.37, 4.36], [1.47, 10.76, 5.22], [1.47, 8.57, 5.64], [0.0, 7.12, 6.47], [0.0, 10.78, 6.88], [1.47, 9.34, 7.73], [1.47, 7.15, 8.13], [0.0, 11.54, 8.97], [0.0, 9.36, 9.4], [1.48, 7.92, 10.23], [1.47, 11.56, 10.64], [0.0, 10.12, 11.5], [0.0, 7.94, 11.92], [1.48, 6.54, 12.53], [1.45, 10.18, 13.23], [-0.01, 11.13, 14.51], [1.45, 7.18, 14.5], [-0.0, 7.73, 15.94], [-0.0, 9.8, 16.13], [1.47, 11.22, 17.1], [1.46, 7.54, 17.47], [-0.0, 9.0, 18.32], [-0.0, 11.17, 18.7], [1.47, 6.78, 19.56], [1.46, 8.96, 19.97], [-0.0, 10.41, 20.8], [-0.0, 6.74, 21.22], [1.47, 8.19, 22.06], [1.47, 10.37, 22.47], [-0.0, 5.98, 23.31], [-0.0, 8.16, 23.73], [1.47, 9.6, 24.56], [1.47, 5.95, 24.96], [-0.0, 7.39, 25.84], [0.0, 9.56, 26.26], [4.4, 6.33, 2.81], [4.4, 9.98, 3.14], [2.94, 8.53, 3.99], [2.94, 6.37, 4.36], [4.4, 10.76, 5.22], [4.4, 8.57, 5.64], [2.94, 7.12, 6.47], [2.94, 10.78, 6.88], [4.4, 9.34, 7.72], [4.4, 7.15, 8.13], [2.94, 11.54, 8.97], [2.94, 9.36, 9.4], [4.4, 7.91, 10.2], [4.4, 11.57, 10.62], [2.92, 10.14, 11.51], [2.94, 7.95, 11.95], [4.42, 6.54, 12.57], [4.34, 10.34, 13.22], [2.96, 11.18, 14.52], [4.33, 6.82, 14.64], [2.93, 7.71, 15.93], [2.92, 9.81, 16.13], [4.4, 11.2, 17.15], [4.39, 7.56, 17.49], [2.93, 9.0, 18.32], [2.94, 11.17, 18.71], [4.4, 6.78, 19.56], [4.4, 8.96, 19.98], [2.93, 10.41, 20.81], [2.94, 6.74, 21.22], [4.4, 8.19, 22.06], [4.4, 10.37, 22.47], [2.94, 5.98, 23.31], [2.94, 8.16, 23.73], [4.4, 9.6, 24.56], [4.4, 5.95, 24.96], [2.94, 7.38, 25.84], [2.94, 9.56, 26.26], [0.04, 2.92, 13.87]]}, "notes_on_the_results": {"doubts": ["For Cl as an interstitial, at the boundary: its lowest form has an atom on another element's site, and might come apart. Such forms weren't sought systematically, so other cells may have one that was missed. In r²SCAN, at the relaxations' settings, it lies 1.26 eV under the lowest relaxed form with none, from which its barriers would be that much lower.", "For Cl as an interstitial, at the boundary: its route along [10-1-1] passes a form with an atom on another element's site, and such routes weren't sought systematically.", "For Cl as an interstitial, at the boundary: its lowest form also has N of the clean cell over 0.7 Å from any site, as when the guest pushes an atom aside or takes its place.", "For Cl as an interstitial, in the perfect crystal: its lowest form has an atom on another element's site, and might come apart. Such forms weren't sought systematically, so other cells may have one that was missed. In r²SCAN, at the relaxations' settings, it lies 2.86 eV under the lowest relaxed form with none, from which its barriers would be that much lower. Its routes don't pass that form, so its barriers assume equilibrium between the forms, and leaving it may take more.", "For Cl as an interstitial, in the perfect crystal: its lowest form also has N of the clean cell over 0.7 Å from any site, as when the guest pushes an atom aside or takes its place."]}, "run_times": ["search for forms and paths on the learned potential PET-MAD, 3 runs (177 atoms): 53 to 11,073 s each on 16 vCPUs (AMD EPYC, AMD EPYC 9755).", "r²SCAN relaxations of forms, paths and saddles in the DFT code, 22 runs (177 atoms): 14 to 313 s each on one H100.", "force constants on the learned potential PET-MAD, from which DFT's optimiser starts, 17 runs (177 atoms): 51 to 207 s each on 8 vCPUs (AMD EPYC, AMD EPYC 9755, Intel Xeon).", "search for forms and paths on the learned potential PET-MAD, 22 runs (129 to 177 atoms): 2 to 2,393 s each on 8 vCPUs (AMD EPYC, AMD EPYC 9755, Intel Xeon).", "r²SCAN single point, with a search for lower electronic states, in the DFT code, 23 runs (129 to 433 atoms): 38 to 113 s each on one H100.", "PBEsol stresses of the perfect crystal, for its lattice, in the DFT code (2 atoms): 7 s on 16 vCPUs (AMD EPYC).", "PBEsol single point, with a search for lower electronic states, in the DFT code, 5 runs (129 to 177 atoms): 26 to 48 s each on one H100.", "RPBE stresses of the perfect crystal, for its lattice, in the DFT code (2 atoms): 10 s on 16 vCPUs (AMD EPYC).", "RPBE single point, with a search for lower electronic states, in the DFT code, 5 runs (129 to 177 atoms): 25 to 45 s each on one H100.", "r²SCAN single point, with a search for lower electronic states, in the DFT code, 2 runs (128 to 176 atoms): 491 to 1,677 s each on 16 vCPUs (AMD EPYC, Intel Xeon 6975P-C).", "PBEsol single point, with a search for lower electronic states, in the DFT code, 2 runs (128 to 176 atoms): 308 to 1,180 s each on 16 vCPUs (AMD EPYC, Intel Xeon 6975P-C).", "RPBE single point, with a search for lower electronic states, in the DFT code, 2 runs (128 to 176 atoms): 261 to 1,127 s each on 16 vCPUs (AMD EPYC, Intel Xeon 6975P-C).", "r²SCAN relaxations of forms, paths and saddles in the DFT code, 5 runs (129 atoms): 402 to 2,371 s each on 8 vCPUs (AMD EPYC 9755).", "r²SCAN relaxation (129 atoms): 446 s on 8 vCPUs (AMD EPYC 9755).", "r²SCAN relaxation (433 atoms): 37 s on one H100."]}